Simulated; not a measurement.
{"material": "amorphous Mo₅₆Ni₃₂Nb₁₂", "nominal_atomic_percent": {"Mo": 56.0, "Nb": 12.0, "Ni": 32.0}, "how_its_cells_were_made": "The learned potential PET-MAD-S 1.6 cooled 6 melts of about 100 atoms (starting temperature 2000 to 2400 K) at 15 to 150 K/ps, with its pressure corrected to DFT's, to 45% of their starting temperature, and then to 300 K in a few ps. VASP, in r²SCAN at one k-point, without spin, then relaxed each glass's atoms and volume at 0 K. So fast a quench leaves more disorder than a real glass has, and the composition may really crystallise or unmix.", "cell": "Number 5 of 6. One cell's values scatter about the glass's.", "atoms_in_the_cell": {"Mo": 56, "Nb": 12, "Ni": 32}, "structure": {"method": "A learned potential's quench, relaxed in r²SCAN by VASP.", "cubic_cell_side_angstrom": 11.317, "positions_angstrom": {"Mo": [[4.47, 1.87, 5.33], [7.08, 2.65, 4.39], [9.98, 9.53, 0.34], [2.95, 4.36, 1.26], [2.7, 6.14, 5.94], [4.16, 8.76, 8.38], [5.56, 4.49, 0.14], [10.22, 0.12, 7.84], [2.71, 3.7, 6.96], [9.66, 4.66, 6.56], [8.65, 9.21, 8.57], [8.24, 0.03, 1.2], [1.64, 2.67, 9.12], [0.02, 7.95, 2.41], [9.83, 6.11, 3.67], [11.25, 6.63, 5.74], [3.68, 10.91, 1.44], [4.86, 9.08, 11.06], [0.87, 0.06, 9.77], [0.5, 4.16, 5.06], [6.53, 9.26, 7.09], [11.29, 2.41, 7.22], [3.88, 8.5, 5.77], [6.93, 6.88, 3.37], [7.65, 4.53, 2.25], [7.5, 5.05, 5.11], [2.41, 7.41, 1.1], [9.95, 3.85, 1.36], [5.68, 6.81, 6.65], [3.62, 6.09, 8.29], [11.13, 9.15, 9.35], [2.16, 1.6, 0.62], [3.58, 0.35, 9.92], [7.81, 4.64, 10.64], [6.23, 1.92, 9.8], [1.76, 1.9, 5.02], [6.28, 7.33, 9.46], [1.83, 10.04, 7.65], [8.59, 11.04, 3.72], [11.15, 11.13, 5.37], [9.33, 6.42, 1.23], [8.8, 7.17, 10.24], [8.65, 2.75, 8.52], [8.67, 8.69, 2.43], [7.85, 5.62, 8.05], [6.62, 2.48, 7.08], [3.59, 3.66, 10.16], [6.27, 9.61, 2.0], [4.31, 10.78, 4.1], [8.67, 0.11, 10.01], [1.05, 3.2, 2.61], [5.11, 4.33, 6.14], [6.55, 7.03, 0.76], [10.32, 6.85, 8.21], [6.55, 9.3, 4.54], [1.17, 10.12, 0.78]], "Nb": [[1.26, 8.76, 5.03], [4.32, 8.24, 2.94], [10.81, 1.04, 1.05], [2.34, 8.67, 10.14], [9.09, 1.66, 5.77], [2.03, 6.2, 3.39], [10.34, 4.44, 9.59], [5.93, 0.93, 2.75], [8.45, 7.53, 5.98], [1.53, 5.66, 10.15], [5.2, 3.83, 3.08], [4.7, 11.22, 7.28]], "Ni": [[10.73, 1.57, 3.65], [10.65, 1.92, 9.85], [8.69, 10.22, 6.07], [7.57, 0.3, 7.74], [4.62, 6.06, 4.37], [0.71, 3.5, 0.03], [6.6, 0.3, 5.49], [6.13, 10.41, 9.33], [5.7, 4.43, 8.73], [10.72, 9.0, 6.86], [1.53, 0.42, 2.96], [8.77, 2.33, 11.14], [4.09, 6.43, 10.8], [8.65, 2.06, 2.51], [2.31, 1.06, 7.39], [0.81, 5.04, 7.7], [7.47, 9.27, 11.03], [1.51, 7.59, 7.71], [2.17, 9.36, 2.91], [9.54, 3.67, 4.02], [2.46, 10.97, 5.49], [10.85, 10.41, 2.87], [0.52, 5.53, 1.38], [4.31, 2.26, 8.17], [3.03, 4.03, 4.34], [4.64, 6.06, 1.96], [5.94, 0.13, 0.15], [0.07, 7.39, 11.15], [6.84, 2.48, 1.02], [10.06, 8.83, 4.53], [3.38, 1.98, 2.88], [4.56, 2.06, 0.67]]}}, "density": {"method": "The volume that VASP's r²SCAN gave after the learned potential's quench.", "known_error": "Against 31 measured amorphous metals it was 3% high on average, and its root-mean-square error in a change was 9%.", "g_per_cm3": 9.59}, "resistivity": {"method": "Calculated by the Kubo–Greenwood formula, in r²SCAN without spin, by our plane-wave PAW DFT code, at 500 eV on a shifted 3×3×3 mesh. The formula's delta function is broadened to a half-width of 0.1 eV at 1/e of its height. The conductivity is averaged over the axes. The structure is VASP's relaxed one, with no thermal motion, so the temperature enters only by the Fermi function. Spin–orbit coupling, localisation beyond the cell, and a real sample's impurities, voids and surfaces are left out.", "known_error": "It narrowly missed our bar on 93 measured amorphous metals with under 40% of Mn, Fe and Co. It was about 10% low on average, and the root-mean-square error of the logarithm was 26% (32% among films), against 53% for one constant. By a split made afterwards, the 71 that are based on transition metals give 21% against 28%, with 83% of clearly different pairs in the right order, where our bar is 85%. All ten that measure over 300 µΩ cm came out at 0.4 to 0.7 of that. Only one of the 93 held nitrogen, and none was a boride or phosphide of an early transition metal.", "at_300_k_microohm_cm": 116.0, "at_other_broadenings_microohm_cm": {"0.05 eV": 116.0, "0.2 eV": 114.0, "0.4 eV": 111.0}, "notes_on_the_results": {"cautions": ["Among the checked alloys that were calculated at 100 to 200 µΩ cm, one constant did as well as this method (22%), so a small difference from another such alloy may not be real."]}}, "density_of_states": {"method": "Our sums over the same levels, in r²SCAN without spin, by our plane-wave PAW DFT code, each broadened by exp(−x²/s²) with s = 0.15 eV, and counting both spins.", "known_error": "It wasn't checked against measurements. A measured Sommerfeld coefficient is larger than the bare one, by the electrons' coupling to vibrations and spins.", "at_the_fermi_level_per_ev_and_atom": 0.87}, "run_times": ["r²SCAN ground state and Kubo–Greenwood sums in our DFT code (100 atoms): 310 s on 16 vCPUs (AMD EPYC)."]}